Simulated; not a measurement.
{"formula": "GdB6", "space_group": "Pm-3m", "property": "relaxed structure and ground state", "method": {"name": "r²SCAN0", "program": "dft", "in_general": "The crystal is relaxed with density functional theory in a plane-wave PAW code, using r²SCAN0, a hybrid of r²SCAN with a quarter of exact exchange, with spin. DFT starts from a learned potential's guess (PET-MAD or PET-OMat) where that lies near the starting structure, and from the starting structure too where the guess goes far. A few collinear magnetic orders are tried wherever a moment survives, and the relaxation keeps the starting symmetry unless such an order lowers it. All this is at 0 K, for perfectly ordered crystals, without zero-point energy, spin–orbit coupling, a Hubbard U or long-range dispersion forces. Here r²SCAN relaxes each crystal first and searches its magnetic orders. r²SCAN0 then relaxes it again on a coarser k-mesh, and its energy is corrected to the usual mesh by the change that r²SCAN shows between the two. In HSE06, where we tested it, that leaves an error of about 2 meV per atom in an insulator, and up to 20 in a metal. Where both functionals give a crystal no moments and a gap of over 0.15 eV, and r²SCAN shows that the coarser mesh displaces its structure, that is corrected in the same way."}, "notes": ["r²SCAN0 began from r²SCAN's result, and ran on a coarser k-mesh. Its energy is corrected to the usual mesh by the change that r²SCAN shows between the two, which in a metal leaves it uncertain by 5 to 20 meV per atom."], "values": {"volume_Å3_per_atom": 9.77, "density_g_per_cm3": 5.39, "formation_energy_eV_per_atom": -0.48, "band_gap_eV": 0.0, "magnetic_order": "antiferromagnetic", "net_spin_moment_μB_per_formula_unit": 0.0, "largest_atomic_spin_moment_μB": 7.1}, "structure": {"cell": {"a": 4.089}, "sites": [["Gd", "1a", 0, 0, 0], ["B", "6f", 0.1997, 0.5, 0.5]], "relaxed_in": "r²SCAN0", "starting_structure": "a measured one from the Crystallography Open Database", "before_relaxation": {"space_group": "Pm-3m", "cell": {"a": 4.112}, "sites": [["Gd", "1a", 0, 0, 0], ["B", "6f", 0.207, 0.5, 0.5]]}}, "measured": ["Measured at an unlisted temperature: a = 4.112 Å (Comptes Rendus Hebdomadaires des Seances de l'Academie des Sciences 234, 2621, 1952; COD 1009053). The relaxed volume is 1.7% smaller. In the measured cell, the relaxed fractional coordinates put every atom within 0.03 Å of its measured place."], "notes_on_the_results": {"notes": ["Relaxed GdB₆: space group Pm-3m, 7 atoms in the primitive cell, 9.77 Å³ per atom, 5.39 g/cm³", "Neighbours: Gd has 24 B at 3.00 Å. B has 5 B (1 at 1.63 and 4 at 1.74 Å) and 4 Gd at 3.00 Å.", "Formation energy: −0.480 eV per atom, from hcp Gd (space group P6_3/mmc, antiferromagnetic in the lowest state that our search found in r²SCAN0, unlike the real metal) and α-rhombohedral B (space group R-3m).", "Magnetism: antiferromagnetic, with no net moment. Spins are opposed in 2/3 of the Gd–Gd pairs at 4.09 Å and in 2/3 at 5.78 Å. The spins form alternating (110) layers, 2.9 Å apart. The moments within atomic spheres, whose radii are about 0.4 of each atom's shortest bond and so grow with it, are Gd ±7.09 μB. r²SCAN searched the magnetic orders from four collinear starts, and its best with opposed spins was then relaxed in r²SCAN0, as were parallel spins. In r²SCAN0 it lies 9.3 meV per Gd below them, give or take 140 on these k-meshes, which is too little to rank them. In r²SCAN itself, the best order with opposed spins lies 14.6 meV per Gd below parallel spins.", "r²SCAN had relaxed the crystal to 9.85 Å³ per atom.", "Band gap (r²SCAN0): none, so it is a metal."]}, "run_times": {"this_calculation": ["r²SCAN single point, 10 runs (spin-polarised): from 3 s (7 atoms, 128 k-points) to 23 s (7 atoms, 1,372 k-points) on 4 vCPUs, summing to 2.3 min.", "r²SCAN single point, 2 runs (14 atoms, spin-polarised): 9 s (648 k-points) and 18 s (686 k-points) on 16 vCPUs (AMD EPYC).", "r²SCAN relaxation (7 atoms, 9×9×9 k-mesh, spin-polarised, 5 steps): 49 s on 4 vCPUs (AMD EPYC).", "r²SCAN0 single point, 4 runs (spin-polarised): from 46 s (7 atoms, 256 k-points) to 2.5 min (14 atoms, 128 k-points) on 16 vCPUs, summing to 5.6 min.", "PBEsol+U single point, 4 runs (spin-polarised): from 2 s (7 atoms, 32 k-points) to 5 s (14 atoms, 16 k-points) on 4 vCPUs (Intel Xeon), summing to 14 s.", "PBEsol+U search for the lowest filling of the orbitals, 2 runs (spin-polarised, light settings): 2 s (7 atoms, 32 k-points) and 4 s (14 atoms, 16 k-points) on 4 vCPUs (Intel Xeon).", "r²SCAN0 relaxation, 2 runs (spin-polarised, 5 steps): 72 s (7 atoms, 256 k-points) and 11 min (14 atoms, 128 k-points) on 16 vCPUs (AMD EPYC).", "Together these used 5.1 vCPU-hours."]}}